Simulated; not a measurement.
{"formula": "LaMg4Ag2", "space_group": "P4_2/mnm", "property": "plasma frequency and Fermi velocity", "method": {"name": "r²SCAN", "program": "The DFT code and BoltzTraP2 26.3.1", "known_error": "In our tests on 28 metals, its plasma frequencies missed the measured ones by 13% in the median and were mostly too high, most of all in the magnets Fe and FeSn, at 1.7 and 2.6 times the measured."}, "notes": ["BoltzTraP2 interpolated the bands from 1092 irreducible k-points. The sums over the Fermi surface are at 300 K, without spin–orbit coupling. The plasma frequency is Drude's, unscreened. All electrons are taken to have one mean free path λ, which isn't calculated. Correlations that make electrons heavier are left out."], "values": {"plasma_frequency_eV": 3.71, "rms_fermi_velocity_1e5_m_per_s": 5.23, "resistivity_times_mean_free_path_1e-16_ohm_m2": 21.1, "lowest_plasma_frequency_eV": 3.37, "highest_plasma_frequency_eV": 4.3, "resistivity_times_mean_free_path_along_best_axis_1e-16_ohm_m2": 16.0, "resistivity_times_mean_free_path_along_worst_axis_1e-16_ohm_m2": 25.1}, "structure": {"cell": {"a": 8.296, "c": 4.678}, "sites": [["La", "2a", 0, 0, 0], ["Mg", "8i", 0.1594, 0.589, 0], ["Ag", "4f", 0.2783, 0.2783, 0]], "relaxed_in": "r²SCAN", "starting_structure": "a calculated one from the Alexandria database"}, "ground_state": {"method": "r²SCAN", "program": "dft", "energy_above_hull_meV_per_atom": 0, "magnetic_order": "none"}, "notes_on_the_results": {"notes": ["The plasma frequency is 3.37 eV in the ab plane and 4.30 along c, with a root mean square of 3.71. On their own k-mesh, these sums have 0.44 states per eV and atom at the Fermi level.", "The resistivity times λ is 25.1 × 10⁻¹⁶ Ω m² in the ab plane and 16.0 along c, with a harmonic mean of 21.1."]}, "run_times": {"this_property": ["r²SCAN single point with band energies, 9 runs (14 atoms, 160 k-points): from 9 s (bands at 36 k-points) to 50 s (bands at 1,092 k-points) on 16 vCPUs (AMD EPYC), summing to 3.5 min.", "BoltzTraP2, band interpolation and Boltzmann transport, 5 runs (14 atoms, 8 bands): from 3 s (36 irreducible k-points) to 11 s (1,092 irreducible k-points) on 4 vCPUs (AMD EPYC), summing to 26 s.", "Together these used 57 vCPU-minutes."]}}